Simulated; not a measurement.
{"formula": "C5H7BrO2", "space_group": "P2_12_12_1", "property": "orbital make-up of the electronic states", "method": {"name": "r²SCAN+rVV10, with Löwdin's projections of the states", "program": "our DFT code", "known_error": "In our tests on 61 crystals, our DFT code and VASP agreed within 0.05 eV on a centre and 1 point on a share nine times in ten, but another choice of orbitals often changes a share by 10 to 60% of itself, and typically moves a centre by 0.1 eV, or by 0.3 for an early metal's d and 0.7 for a metal's p."}, "notes": ["Our DFT code projects the states on free atoms' orbitals, made orthogonal by Löwdin's method, and our own script averages over energy, so counts and shares are approximate.", "A shell's centre is the mean energy of the middle 80% of its filled states, over all its element's atoms, and its marks are the means around their 10% and 90% points. Its count includes its share of the bonds, so a formally empty shell has one too.", "Energies are from the valence-band top, and states are counted down to −12 eV. A shell may have gaps between its marks, so its centre is a mean and needn't be a level. Weight in a distant band can pull a mark far out, and the centre too.", "The shares of the highest filled and the lowest empty state are means over any states that are degenerate with them. Those within 0.3 eV can differ, since a flatter band nearby can outweigh that state.", "The rest of the states lies in shells that aren't named, such as most elements' outer s, or in no orbital, as between the atoms.", "These states are calculated without spin–orbit coupling, which would split Br 4p.", "The remaining notes are on the crystal's structure and ground state.", "In a crystal of molecules, the gap in r²SCAN+rVV10 was typically 35 to 45% narrower than by G₀W₀ in our tests."], "caution": "Some of these results are doubtful; see the notes after them.", "structure": {"cell": {"a": 4.182, "b": 11.285, "c": 12.328}, "sites": [["C", "4a", 0.0034, 0.0823, 0.0385], ["C", "4a", 0.012, 0.2384, 0.1624], ["C", "4a", 0.0903, 0.9903, 0.1246], ["C", "4a", 0.1201, 0.1602, 0.2567], ["C", "4a", 0.2407, 0.9566, 0.7213], ["H", "4a", 0.0884, 0.6381, 0.1932], ["H", "4a", 0.1299, 0.4496, 0.3453], ["H", "4a", 0.1423, 0.5415, 0.5246], ["H", "4a", 0.1371, 0.8109, 0.3081], ["H", "4a", 0.207, 0.7944, 0.8084], ["H", "4a", 0.2204, 0.1194, 0.0017], ["H", "4a", 0.2197, 0.2749, 0.1198], ["O", "4a", 0.0267, 0.006, 0.7703], ["O", "4a", 0.1799, 0.6731, 0.4122], ["Br", "4a", 0.17, 0.1385, 0.557]], "relaxed_in": "r²SCAN+rVV10", "starting_structure": "a measured one from the Crystallography Open Database"}, "values": {"filled_shells": {"C 2p": {"electrons_per_atom": 2.7, "centre_eV": -5.17, "lower_mark_eV": -9.0, "upper_mark_eV": -1.9}, "H 1s": {"electrons_per_atom": 0.7, "centre_eV": -5.14, "lower_mark_eV": -10.1, "upper_mark_eV": -1.7}, "O 2p": {"electrons_per_atom": 4.5, "centre_eV": -3.43, "lower_mark_eV": -7.2, "upper_mark_eV": -0.3}, "Br 4p": {"electrons_per_atom": 5.1, "centre_eV": -1.81, "lower_mark_eV": -4.9, "upper_mark_eV": -0.9}}, "shares_within_0.3_eV_of_the_valence_band_top_percent": {"O 2p": 58, "C 2p": 26, "Br 4p": 8, "H 1s": 5, "the rest": 3}, "shares_within_0.3_eV_of_the_conduction_band_bottom_percent": {"C 2p": 53, "O 2p": 26, "H 1s": 10, "Br 4p": 5, "the rest": 7}, "shares_of_the_highest_filled_state_percent": {"O 2p": 55, "C 2p": 28, "Br 4p": 10, "H 1s": 4, "the rest": 3}, "shares_of_the_lowest_empty_state_percent": {"C 2p": 53, "O 2p": 24, "H 1s": 9, "Br 4p": 5, "the rest": 9}}, "ground_state": {"method": "r²SCAN+rVV10", "program": "our DFT code", "energy_above_hull_meV_per_atom": 239, "magnetic_order": "none"}, "notes_on_the_results": {"notes": ["What a shell has below the lowest energy that is counted, as in the 2s bands of N, O and F, is left out, so its count can be short. That limit may run through a band here, so the marks and centres of H 1s may depend on it.", "The remaining notes are on the crystal's structure and ground state.", "Its volume ends 5% smaller than in the measured structure from which it began. The calculation leaves out thermal and zero-point expansion."]}, "run_times": {"this_property": ["Our DFT code, r²SCAN+rVV10 single point with density of states (60 atoms, 54 k-points, 325-point k-mesh for the density of states): 3.5 min on 16 vCPUs (AMD EPYC)."]}}